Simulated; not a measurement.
{"formula": "Cu2MgS2", "space_group": "P-3m1", "property": "Seebeck coefficient against doping and temperature", "of": {"carriers": "electrons"}, "method": {"name": "Boltzmann equation at a constant relaxation time, on HSE06's bands with spin–orbit coupling, as our own script fitted them to its levels and r²SCAN's", "program": "The DFT code and BoltzTraP2 26.3.1", "known_error": "In our only tests with gaps over 1 eV in r²SCAN, on three oxides and TiCoSb, whose gaps reach 2.2 eV, it fell short of all 14 measured coefficients, typically by a third."}, "notes": ["BoltzTraP2 interpolated the bands from 176 k-points that symmetry leaves distinct, and misses further points near the edges by about 4 meV.", "Each mass is that of one parabolic band with as many electrons and the same conductivity or Seebeck coefficient.", "The values without an axis are for grains of all orientations side by side.", "While one sign of carrier conducts, the coefficient depends on how the relaxation time changes with energy, and not on its length. The second set of values has scattering in proportion to the density of states, which in doped crystals missed measurements by more, nearly always falling short, and sometimes had the wrong sign.", "Doping only moves the Fermi level in the static crystal's bands, which is crude at 10²¹ per cm³. Phonon drag and polarons are left out, and whether the crystal can be so doped or so heated isn't calculated.", "The remaining notes are on the crystal's structure and ground state.", "r²SCAN puts Cu's and Ag's filled d levels too high, so such a compound's gap is typically 0.6 to 1.1 eV too narrow, and can close."], "caution": "Some of these results are doubtful; see the notes after them.", "structure": {"cell": {"a": 3.77, "c": 6.277}, "sites": [["Cu", "2d", "1/3", "2/3", 0.3919], ["Mg", "1a", 0, 0, 0], ["S", "2d", "1/3", "2/3", 0.7669]], "relaxed_in": "r²SCAN", "starting_structure": "a calculated one from the Open Quantum Materials Database"}, "values": {"net_doping_per_cm3": [1e+18, 1e+19, 1e+20, 1e+21], "seebeck_coefficient_microvolt_per_K": {"300 K": [-286, -116, -30, null], "600 K": [-376, -189, -62, null], "900 K": [-434, -243, -102, null]}, "seebeck_coefficient_with_scattering_by_density_of_states_microvolt_per_K": {"300 K": [-238, -80, -13, null], "600 K": [-324, -142, -26, null], "900 K": [-375, -186, -39, null]}, "seebeck_coefficient_by_axis_microvolt_per_K": {"a": {"300 K": [-286, -115, -30, null], "600 K": [-376, -189, -62, null], "900 K": [-433, -242, -103, null]}, "c": {"300 K": [-287, -116, -31, null], "600 K": [-378, -190, -63, null], "900 K": [-435, -243, -101, null]}}, "conductivity_over_relaxation_time_1e18_per_ohm_m_s": {"300 K": [0.14, 1.3, 11, null], "600 K": [0.13, 1.3, 11, null], "900 K": [0.12, 1.2, 11, null]}, "conductivity_over_relaxation_time_by_axis_1e18_per_ohm_m_s": {"a": {"300 K": [0.13, 1.2, 9.9, null], "600 K": [0.12, 1.2, 9.8, null], "900 K": [0.11, 1.1, 9.5, null]}, "c": {"300 K": [0.16, 1.6, 13, null], "600 K": [0.16, 1.5, 13, null], "900 K": [0.15, 1.5, 13, null]}}, "fermi_level_above_the_conduction_band_bottom_eV": {"300 K": [-0.02, 0.08, 0.35, null], "600 K": [-0.09, 0.05, 0.34, null], "900 K": [-0.19, 0.0, 0.32, null]}, "conductivity_mass_in_electron_masses": {"300 K": [0.2, 0.21, 0.26, null], "600 K": [0.21, 0.22, 0.26, null], "900 K": [0.23, 0.23, 0.27, null]}, "seebeck_mass_in_electron_masses": {"300 K": [0.2, 0.2, 0.22, null], "600 K": [0.2, 0.2, 0.23, null], "900 K": [0.21, 0.21, 0.27, null]}, "highest_power_factor_over_relaxation_time_1e10_W_per_m_K2_s": {"300 K": 1.8, "600 K": 6.2, "900 K": 20}, "doping_at_that_power_factor_per_cm3": {"300 K": 8e+18, "600 K": 2e+20, "900 K": 2e+20}, "seebeck_coefficient_at_that_power_factor_microvolt_per_K": {"300 K": -132, "600 K": -57, "900 K": -97}, "with_a_coefficient_of_at_least_100_microvolt_per_K": {"highest_power_factor_over_relaxation_time_1e10_W_per_m_K2_s": {"600 K": 5.0, "900 K": 11}, "doping_at_that_power_factor_per_cm3": {"600 K": 2e+19, "900 K": 1e+20}, "seebeck_coefficient_at_that_power_factor_microvolt_per_K": {"600 K": -134, "900 K": -100}}, "gap_of_these_bands_eV": 2.13}, "ground_state": {"method": "r²SCAN", "program": "dft", "energy_above_hull_meV_per_atom": 61, "magnetic_order": "none"}, "notes_on_the_results": {"notes": ["The bands are r²SCAN's, corrected by a fit to HSE06's own levels at 71 k-points. Near the edges the fit misses a point that is left out of it by about 7 meV, on average.", "The bands have a gap of 2.13 eV, against a gap of 1.36 eV in r²SCAN with spin–orbit coupling.", "Within 0.3 eV of their bottom, the conduction bands have minima at Γ (one valley).", "A null Seebeck coefficient at one doping is where the Fermi level would lie over 0.5 eV beyond the gap, which wasn't calculated.", "The highest power factor is sought among the dopings of 10¹⁷ to 10²¹ per cm³ that give the coefficient the carriers' own sign, and leave the Fermi level within 0.5 eV of the gap. At 600 and 900 K it is still rising at one of those limits. At 600 and 900 K its coefficient is under 100 μV/K in size, so the carriers' own conduction of heat would leave a poor thermoelectric."]}, "run_times": {"this_property": ["r²SCAN+SOC single point with band energies, 6 runs (5 atoms, 144 k-points): from 12 s (bands at 5 k-points) to 31 s (bands at 70 k-points) on 4 vCPUs (Intel Xeon), summing to 2.0 min.", "Gaussian-process model of a hybrid's correction to the bands, 4 runs: 1 to 2 s each on 4 vCPUs (AMD EPYC), summing to 7 s.", "HSE06+SOC single point with band energies, 3 runs (5 atoms, 108 k-points, light settings): from 38 s (bands at 16 k-points) to 2.0 min (bands at 20 k-points) on 16 vCPUs, summing to 3.8 min.", "BoltzTraP2, band interpolation and Boltzmann transport (5 atoms, 6 bands, 176 irreducible k-points): 8 s on 4 vCPUs (AMD EPYC).", "BoltzTraP2, band interpolation and search for valleys (5 atoms, 6 bands, 176 irreducible k-points): 5 s on 4 vCPUs (AMD EPYC).", "Together these used 70 vCPU-minutes."]}}